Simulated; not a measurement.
{"formula": "Zr5NbN6", "space_group": "C2/m", "property": "Bader charges", "method": {"name": "r²SCAN, with Bader's analysis of the density", "program": "our DFT code", "known_error": "In our tests on over 100 crystals, our DFT code's and VASP's mean charges of an element differed by 0.01 e in the median, and by about 0.3 e at most, in perchlorates, where our DFT code's match a calculation with all the electrons."}, "notes": ["A Bader charge is not an oxidation state: in a salt it's usually smaller, and in an alloy it also counts how the atoms share the space.", "Our own script averages the atoms' charges, and gives any maximum of the density on a bond between two like atoms of a non-metal or metalloid to those atoms.", "Electrons between the atoms, as in an electride, count as an atom's unless the density has a maximum there."], "values": {"mean_charges_e": {"Zr": 2.02, "Nb": 1.58, "N": -1.95}, "mean_basin_volumes_Å3": {"Zr": 11.2, "Nb": 12.8, "N": 12.2}}, "structure": {"cell": {"a": 5.585, "b": 9.675, "c": 5.572, "beta": 109.4}, "sites": [["Zr", "2a", 0, 0, 0], ["Zr", "4g", 0, 0.3366, 0], ["Zr", "4h", 0, 0.1656, 0.5], ["Nb", "2d", 0, 0.5, 0.5], ["N", "4i", 0.2473, 0, 0.7516], ["N", "8j", 0.248, 0.1688, 0.2486]], "relaxed_in": "r²SCAN", "starting_structure": "a calculated one from the Alexandria database"}, "ground_state": {"method": "r²SCAN", "program": "our DFT code", "energy_above_hull_meV_per_atom": 44, "magnetic_order": "none"}, "run_times": {"this_property": ["Our DFT code, r²SCAN single point with Bader charges (12 atoms, 600 k-points): 14 s on 16 vCPUs (AMD EPYC)."]}}